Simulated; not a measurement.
{"material": "amorphous Sr₀.₈Ga₀.₂O₁.₁ on 4H-SiC", "family": "amorphous insulators on GaN and silicon carbide", "design": {"channel": "4H-SiC", "host": "Sr", "guest": "Ga", "share": 0.2, "nitrogen": 0}, "what": "one cell of amorphous Sr₀.₈Ga₀.₂O₁.₁", "formula": "Ga10Sr40O55", "method": "Quenched from the melt with the learned potential PET-MAD, which also gave the vibrations, and relaxed with its cell in r²SCAN (our DFT code). The gap with vibrations is from one snapshot, so its difference from the gap at rest is noisy. A gap is at Γ. It passes over one filled level for every 20 anions, and up to as many empty ones that are spread over fewer than ten atoms. Our DFT code is version 0.2.0, and VASP is version 6.6.1, in our patched build r10. PET-MAD gives forces in two ways, as the gradient of its energy and by a quicker direct prediction, which needn't agree with it. This cell was quenched with the gradient, and the glasses in the method's own check against measurements with the direct forces. The optical permittivity is from r²SCAN in VASP.", "check_against_measurements": {"summary": "Barriers for holes were compared with 18 photoemission values from three groups, mostly of simple oxides on GaN. A change of insulator within one group's values was 0.63 eV off, against 1.03 eV for predicting no change, but among the metal oxides alone it was hardly better than predicting no change. Barriers for electrons failed the same check (1.6 eV off, no better than no change), and oxynitrides, the interface's own dipole and the other properties are unchecked.", "properties": {"barrier for holes": {"bar": "missed, with an error in a change of 0.63 eV, where 0.5 was allowed and predicting no change gives 1.03", "least_change_taken_as_resolved": "0.65 eV"}}, "failed": {"barrier for electrons": "an error in a change of 1.63 eV, against a bar of 0.50 and 1.60 for predicting no change"}}, "known_limit": "Against 12 measured cases on GaN and SiC, ten of this method's conduction edges were within about 0.8 eV, as often high as low. MgO's was about 3 eV too low, and that of an oxide of Al and Ti 1.5 eV too high. So a change in the barrier for electrons between insulators was no better than predicting none.", "caveats": ["By our own rule, a cell is partly crystallised if its cations' strongest Bragg peak is over half a perfect crystal's. Glassy ones have 0.15 to 0.4 of it, and some lie between.", "The hybrid's gaps of these glasses can miss those of real films by about 2 eV either way. Silica's is 9.9 eV against a measured 8.9 (Afanas'ev and Stesmans, 2000), and MgO's barriers on GaN are 2.3 eV for holes and 0.1 for electrons, against a measured 1.2 and 2.8 (Supardan and colleagues, 2019)."], "quench_ps": 13.8, "partly_crystallised": false, "density_g_cm3": 4.511, "optical_permittivity_zz": 3.263, "gap_ev": {"r2scan": 2.898, "hse06": 3.869, "dielectric_dependent_pbe0": 5.09, "dielectric_dependent_pbe0_with_vibrations": 4.938}, "cations": {"Ga": {"anions_around": 4.0, "median_bond_angstrom": 1.859}, "Sr": {"anions_around": 5.575, "median_bond_angstrom": 2.538}}, "largest_force_left_ev_angstrom": 0.051, "structure_from_learned_potential": {"lattice_angstrom": [[12.345, 0.0, 0.0], [0.0, 12.345, 0.0], [0.0, 0.0, 12.345]], "sites_fractional": [["Sr", 0.9059, 0.9114, 0.6954], ["O", 0.3949, 0.6452, 0.0864], ["Sr", 0.939, 0.1181, 0.4804], ["Sr", 0.4848, 0.2006, 0.5485], ["Ga", 0.6557, 0.4436, 0.7334], ["Sr", 0.8608, 0.5951, 0.6792], ["O", 0.9673, 0.861, 0.3257], ["Sr", 0.8099, 0.4532, 0.9813], ["Sr", 0.432, 0.9867, 0.8188], ["Sr", 0.6811, 0.0495, 0.3183], ["Sr", 0.008, 0.1916, 0.9777], ["Sr", 0.6304, 0.6873, 0.1978], ["O", 0.0948, 0.6393, 0.4384], ["O", 0.2575, 0.0762, 0.7891], ["O", 0.3656, 0.5631, 0.8403], ["O", 0.6234, 0.6302, 0.0122], ["O", 0.029, 0.8584, 0.8534], ["Sr", 0.3679, 0.0527, 0.3313], ["O", 0.3104, 0.8271, 0.8693], ["O", 0.4496, 0.4189, 0.165], ["Sr", 0.6021, 0.312, 0.2329], ["Sr", 0.3707, 0.2146, 0.0849], ["O", 0.8592, 0.6501, 0.1899], ["Ga", 0.6147, 0.7367, 0.6653], ["Ga", 0.261, 0.213, 0.8594], ["Sr", 0.719, 0.0176, 0.9984], ["Sr", 0.5571, 0.529, 0.4936], ["O", 0.5811, 0.8794, 0.0984], ["O", 0.8204, 0.225, 0.3406], ["O", 0.7976, 0.0391, 0.1657], ["O", 0.2567, 0.5488, 0.2626], ["O", 0.5544, 0.8097, 0.7834], ["Sr", 0.1721, 0.8998, 0.7342], ["O", 0.3094, 0.8566, 0.3741], ["Ga", 0.1925, 0.2078, 0.37], ["O", 0.8759, 0.5994, 0.8681], ["Sr", 0.1303, 0.3978, 0.1822], ["Sr", 0.484, 0.7686, 0.9669], ["Ga", 0.8264, 0.5294, 0.2723], ["Sr", 0.2387, 0.6439, 0.9705], ["O", 0.8708, 0.0544, 0.8584], ["O", 0.7482, 0.5643, 0.3931], ["Ga", 0.9404, 0.9446, 0.9368], ["Ga", 0.8842, 0.3184, 0.2445], ["O", 0.5578, 0.3353, 0.4129], ["Sr", 0.7247, 0.7152, 0.8834], ["O", 0.4732, 0.6353, 0.3117], ["O", 0.5298, 0.0983, 0.7065], ["Sr", 0.0605, 0.4491, 0.8337], ["O", 0.6501, 0.4032, 0.8777], ["O", 0.9528, 0.4491, 0.2993], ["O", 0.1898, 0.3078, 0.7687], ["O", 0.5299, 0.0236, 0.4501], ["Sr", 0.984, 0.064, 0.221], ["Sr", 0.9847, 0.7004, 0.9902], ["Sr", 0.8312, 0.7546, 0.4405], ["O", 0.1514, 0.3477, 0.3789], ["O", 0.1489, 0.7726, 0.1013], ["Sr", 0.4921, 0.4886, 0.9704], ["Sr", 0.1602, 0.1721, 0.6266], ["Sr", 0.2011, 0.9561, 0.9989], ["O", 0.7821, 0.4103, 0.66], ["O", 0.055, 0.5458, 0.6599], ["O", 0.5253, 0.0761, 0.9713], ["Sr", 0.0326, 0.4358, 0.4898], ["Sr", 0.3523, 0.4177, 0.7141], ["O", 0.986, 0.2577, 0.1588], ["Sr", 0.3735, 0.7032, 0.7134], ["Sr", 0.8652, 0.2368, 0.7276], ["O", 0.9629, 0.7566, 0.5955], ["O", 0.5096, 0.7193, 0.5629], ["Sr", 0.7366, 0.3113, 0.4981], ["O", 0.8319, 0.8492, 0.9827], ["Ga", 0.0847, 0.6718, 0.5857], ["Ga", 0.3953, 0.5551, 0.2062], ["O", 0.6918, 0.8399, 0.3298], ["Sr", 0.1179, 0.8922, 0.4482], ["O", 0.2824, 0.2212, 0.2505], ["Sr", 0.2947, 0.6533, 0.4418], ["O", 0.3902, 0.2887, 0.8918], ["O", 0.3019, 0.1952, 0.4808], ["O", 0.5464, 0.3637, 0.6689], ["Sr", 0.0595, 0.6677, 0.2519], ["O", 0.7717, 0.4099, 0.186], ["O", 0.7691, 0.1257, 0.5738], ["Sr", 0.5097, 0.83, 0.4085], ["O", 0.2029, 0.1789, 0.9926], ["O", 0.0527, 0.0012, 0.6073], ["O", 0.7408, 0.806, 0.6282], ["O", 0.0901, 0.5275, 0.0176], ["Sr", 0.6431, 0.9898, 0.6074], ["O", 0.6533, 0.5963, 0.7098], ["O", 0.02, 0.004, 0.0453], ["Ga", 0.5015, 0.0063, 0.1049], ["O", 0.5297, 0.1186, 0.2038], ["O", 0.1114, 0.0852, 0.375], ["Sr", 0.8314, 0.8513, 0.1864], ["O", 0.2112, 0.7503, 0.611], ["O", 0.3665, 0.5012, 0.5354], ["O", 0.9212, 0.3301, 0.8845], ["Sr", 0.5609, 0.2304, 0.8373], ["O", 0.356, 0.9758, 0.1249], ["Sr", 0.3138, 0.7961, 0.1951], ["Sr", 0.3486, 0.3812, 0.3786], ["O", 0.9899, 0.2653, 0.5817]]}, "structure_after_r2scan": {"lattice_angstrom": [[12.645, -0.454, -0.302], [-0.454, 11.904, -0.161], [-0.302, -0.161, 12.453]], "sites_fractional": [["Sr", 0.9206, 0.9306, 0.6721], ["O", 0.4107, 0.6482, 0.1232], ["Sr", 0.9506, 0.1532, 0.469], ["Sr", 0.4571, 0.1868, 0.5827], ["Ga", 0.6547, 0.4488, 0.7386], ["Sr", 0.8551, 0.6145, 0.6711], ["O", 0.9608, 0.8332, 0.2918], ["Sr", 0.8532, 0.4305, 0.984], ["Sr", 0.4779, 0.9776, 0.7864], ["Sr", 0.6613, 0.0267, 0.2852], ["Sr", 0.0467, 0.218, 0.9895], ["Sr", 0.5909, 0.715, 0.2363], ["O", 0.0912, 0.6346, 0.4313], ["O", 0.3397, 0.1242, 0.7333], ["O", 0.3902, 0.5928, 0.8826], ["O", 0.6366, 0.6702, 0.0539], ["O", 0.0516, 0.8767, 0.8348], ["Sr", 0.3774, 0.0694, 0.3226], ["O", 0.333, 0.8605, 0.8465], ["O", 0.4456, 0.4202, 0.1833], ["Sr", 0.595, 0.3263, 0.2608], ["Sr", 0.346, 0.2303, 0.0907], ["O", 0.9096, 0.6026, 0.1195], ["Ga", 0.6237, 0.7603, 0.705], ["Ga", 0.2933, 0.2202, 0.8415], ["Sr", 0.7216, 0.9726, 0.9616], ["Sr", 0.5427, 0.5262, 0.5288], ["O", 0.5168, 0.8912, 0.1621], ["O", 0.7778, 0.2292, 0.3474], ["O", 0.7738, 0.9736, 0.1492], ["O", 0.2509, 0.5362, 0.2672], ["O", 0.6134, 0.8227, 0.8421], ["Sr", 0.1953, 0.9406, 0.7196], ["O", 0.2988, 0.8584, 0.3662], ["Ga", 0.1777, 0.19, 0.3621], ["O", 0.8928, 0.5725, 0.8515], ["Sr", 0.1042, 0.3859, 0.2166], ["Sr", 0.4801, 0.7701, 0.9759], ["Ga", 0.8313, 0.5297, 0.2239], ["Sr", 0.2476, 0.5666, 0.0192], ["O", 0.8658, 0.0288, 0.8405], ["O", 0.7575, 0.6291, 0.2958], ["Ga", 0.9535, 0.9427, 0.9192], ["Ga", 0.8539, 0.3047, 0.2453], ["O", 0.5313, 0.3407, 0.4401], ["Sr", 0.7318, 0.6656, 0.9006], ["O", 0.461, 0.622, 0.3587], ["O", 0.6111, 0.1227, 0.7023], ["Sr", 0.0416, 0.4159, 0.7823], ["O", 0.6655, 0.4318, 0.8863], ["O", 0.9276, 0.4438, 0.3024], ["O", 0.2139, 0.3241, 0.77], ["O", 0.5242, 0.0482, 0.4523], ["Sr", 0.958, 0.0282, 0.1987], ["Sr", 0.0103, 0.7009, 0.9507], ["Sr", 0.826, 0.7768, 0.4242], ["O", 0.1236, 0.3159, 0.4219], ["O", 0.1669, 0.7385, 0.0778], ["Sr", 0.5172, 0.4968, 0.0077], ["Sr", 0.1633, 0.214, 0.6099], ["Sr", 0.2034, 0.9468, 0.9828], ["O", 0.7521, 0.4251, 0.6364], ["O", 0.0413, 0.5638, 0.6517], ["O", 0.5401, 0.0503, 0.9653], ["Sr", 0.0085, 0.4442, 0.4881], ["Sr", 0.3756, 0.4403, 0.7501], ["O", 0.9525, 0.2381, 0.1702], ["Sr", 0.35, 0.7058, 0.7209], ["Sr", 0.8411, 0.1962, 0.7325], ["O", 0.9639, 0.7706, 0.5657], ["O", 0.5034, 0.8086, 0.6333], ["Sr", 0.6928, 0.263, 0.5222], ["O", 0.8636, 0.8216, 0.9656], ["Ga", 0.0793, 0.6868, 0.574], ["Ga", 0.3922, 0.5513, 0.2343], ["O", 0.6588, 0.8531, 0.3837], ["Sr", 0.112, 0.8991, 0.4384], ["O", 0.2463, 0.2447, 0.2459], ["Sr", 0.2791, 0.6541, 0.4437], ["O", 0.4077, 0.3104, 0.9143], ["O", 0.2955, 0.1819, 0.4615], ["O", 0.5336, 0.3622, 0.6905], ["Sr", 0.0625, 0.6768, 0.2403], ["O", 0.7583, 0.3942, 0.1659], ["O", 0.8173, 0.0754, 0.5663], ["Sr", 0.4793, 0.8429, 0.4427], ["O", 0.2204, 0.1463, 0.9428], ["O", 0.0764, 0.027, 0.5929], ["O", 0.7484, 0.7974, 0.6401], ["O", 0.1088, 0.4234, 0.0267], ["Sr", 0.6606, 0.9732, 0.5757], ["O", 0.63, 0.6032, 0.7149], ["O", 0.0316, 0.0122, 0.0315], ["Ga", 0.4847, 0.0249, 0.0979], ["O", 0.5184, 0.148, 0.1936], ["O", 0.0829, 0.0711, 0.35], ["Sr", 0.817, 0.7809, 0.1487], ["O", 0.2071, 0.7715, 0.6037], ["O", 0.3606, 0.5265, 0.5704], ["O", 0.9215, 0.2967, 0.8766], ["Sr", 0.5681, 0.2385, 0.8561], ["O", 0.3385, 0.012, 0.1183], ["Sr", 0.322, 0.8155, 0.1847], ["Sr", 0.3383, 0.3783, 0.3999], ["O", 0.9836, 0.2889, 0.6181]]}, "run_times": ["r²SCAN and HSE06 on the channel's crystal in our DFT code (8 atoms): 8 s on 16 vCPUs (Intel Xeon).", "melt and quench of the insulator on the channel with PET-MAD, 10 runs (285 atoms): 1,102 to 1,656 s each on 16 vCPUs (AMD EPYC).", "r²SCAN relaxation of the stack in our DFT code, 10 runs (381 atoms): 275 to 847 s each on 16 vCPUs (AMD EPYC, Intel Xeon).", "melt, quench and vibrations of the glass with PET-MAD, on its energy's gradient, 6 runs (105 atoms): 2,584 to 2,946 s each on 4 vCPUs (AMD EPYC).", "r²SCAN relaxation of the glass in our DFT code, 6 runs (105 atoms): 150 to 628 s each on 16 vCPUs (AMD EPYC, Intel Xeon).", "levels of the glass in our DFT code, once with HSE06 and twice with dielectric-dependent PBE0, 6 runs (105 atoms): 450 to 543 s each on 16 vCPUs (AMD EPYC, Intel Xeon)."]}